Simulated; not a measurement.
{"formula": "ZnGaAlTeSe3", "space_group": "P1", "property": "large polarons", "method": {"name": "r²SCAN+rVV10, by Fröhlich's model and Feynman's solution of it, from the band masses, the Born charges and the vibrations at Γ, with the response to a field in r²SCAN", "program": "dft", "known_error": "In our tests on six simple semiconductors and halides, the electrons' coupling lay within 20% of the value that follows from measurements in five (listed by Devreese, arXiv:cond-mat/0004497) and was half of it in CuCl (whose measured phonon we took from memory), and holes, edges of d or f bands and compounds of Pb, Bi or Po weren't tested."}, "notes": ["Spin–orbit coupling is left out. Where an edge is made of the levels of Te or Se, other than s levels, it can change that carrier's mass severalfold, and the other values change with the mass.", "Masses are in electron masses, at the polar phonons' energy from each band edge, and α is the Fröhlich coupling. The model leaves out short-range forces, which can trap a carrier whatever its α.", "Here k is in the reciprocal vectors of the cell that is given.", "The remaining notes are on the crystal's structure and ground state.", "The gap in r²SCAN+rVV10 is typically 20 to 30% too narrow, by our tests.", "With spin–orbit coupling a gap in r²SCAN+rVV10 is usually too narrow, so it needn't be nearer the real one than the gap without."], "values": {"electron_frohlich_coupling": 0.412, "electron_polaron_binding_meV": 13, "electron_polaron_mass_m_e": 0.22, "hole_frohlich_coupling": 0.751, "hole_polaron_binding_meV": 24, "hole_polaron_mass_m_e": 0.56, "mean_longitudinal_polar_phonon_meV": 31}, "structure": {"cell": {"a": 5.646, "b": 5.669, "c": 6.771, "alpha": 113.42, "beta": 113.74, "gamma": 91.04}, "sites": [["Zn", "1a", 0, 0, 0], ["Ga", "1a", 0.2261, 0.7413, 0.4876], ["Al", "1a", 0.4832, 0.518, 0.0021], ["Te", "1a", 0.6199, 0.1418, 0.7199], ["Se", "1a", 0.1025, 0.6117, 0.7395], ["Se", "1a", 0.3775, 0.3831, 0.257], ["Se", "1a", 0.8571, 0.8846, 0.2559]], "relaxed_in": "r²SCAN+rVV10", "starting_structure": "a calculated one from the Open Quantum Materials Database"}, "ground_state": {"method": "r²SCAN+rVV10", "program": "dft", "energy_above_hull_meV_per_atom": 29, "magnetic_order": "none"}, "notes_on_the_results": {"notes": ["ε∞ is 6.73 and ε₀ is 9.48, and 1/ε∞ − 1/ε₀, as a mean over directions, is 0.0430. The longitudinal polar modes that screen most lie between 15 and 46 meV. One mean stands for them only roughly.", "Electrons, at Γ: the conductivity mass is 0.21, and α uses ⟨√m⟩² = 0.20. Summed over the polar modes, α is 0.41, and with a mean phonon of 31 meV the length √(ħ/2mω) is 24.5 Å. The polaron is bound by 13.0 meV, and its mass is 0.22. Another valley at the zone-boundary point k = (0, 0, 0.5), 0.06 eV further from the gap, is left out.", "Holes, at Γ: the conductivity mass is 0.46, and α uses ⟨√m⟩² = 0.65. Summed over the polar modes, α is 0.75, and with a mean phonon of 31 meV the length √(ħ/2mω) is 13.7 Å. The polaron is bound by 23.7 meV, and its mass is 0.56. With the band's anisotropy, the coupling adds to the polaron's mass, to first order, as α = 1.19 would in a round band. By direction and band, the masses run from about 0.13 to 2.9 or more, so one mass stands for them only roughly.", "Each band within 0.12 eV of an edge is calculated out to 0.4 Å⁻¹ from it, and interpolated smoothly between the calculated directions. The conductivity mass is from the carriers' mean squared speed in those bands, by Boltzmann's weights. Their kT is set to two fifths of the phonons' energy, so that a parabolic band's current would be carried at that energy.", "For the coupling and the range of masses, a band is taken as a parabola in each direction, which understates α and the polaron's mass where it flattens further out. Where it doesn't reach the phonons' energy, the parabola is fitted where it comes nearest to that, and is rough. In the coupling, a split-off band counts by its Boltzmann factor at 300 K, or is left out if it's over 0.04 eV away and flat in some direction. A polaron's mass is the conductivity mass times the factor that Feynman's whole solution gives for the ellipsoid that best fits its band."]}, "run_times": {"this_property": ["r²SCAN+rVV10 finite-difference Γ-point phonons with their ground state (7 atoms, 100 k-points): 4.1 min on 16 vCPUs (Intel Xeon).", "r²SCAN DFPT permittivity and Born charges with their ground state (7 atoms, 100 k-points, further k-points of its own for the field's response): 60 s on 16 vCPUs (AMD EPYC).", "r²SCAN+rVV10 single point with band energies (7 atoms, 4×4×4 k-mesh, bands at 189 k-points): 12 s on 16 vCPUs (Intel Xeon).", "r²SCAN+rVV10 single point with band energies, 6 runs (7 atoms, 4×4×4 k-mesh): from 14 s (bands at 15 k-points) to 23 s (bands at 29 k-points) on 4 vCPUs (Intel Xeon), summing to 1.7 min.", "r²SCAN+rVV10 single point with band energies, 5 runs (7 atoms, 4×4×4 k-mesh): from 12 s (bands at 15 k-points) to 87 s (bands at 190 k-points) on 4 vCPUs (Intel Xeon), summing to 2.5 min.", "Together these used 1.7 vCPU-hours."]}}